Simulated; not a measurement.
{"formula": "BiVO4", "space_group": "I4_1/a", "property": "point defect", "of": {"defect": "Mo on V's site"}, "method": {"name": "HSE06 supercell at one k-point, with the atoms held where r²SCAN left them after a search in PBEsol, and corrected for its size", "program": "VASP 6.6.1, with our DFT code for the band gap and the permittivities, and pydefect 0.10.1 for the correction", "known_error": "Twenty donors' levels were 0.13 eV from measured ones on average, but the eight deeper than 0.1 eV were 0.3 off and the worst 1.2."}, "notes": ["Charges from +1 to −1 were calculated, in a supercell of 60 atoms whose images lie 10.0 Å apart. There, at one mean-value k-point, away from Γ, VASP relaxed seven defect structures with PBEsol, and then, with r²SCAN, the best at each charge that the defect held. A relaxation stops, often at its first step in the second functional, once it is predicted to gain under 4 meV more in the first or 8 meV in the second, and that gain is counted. One that runs out of steps may have up to 50 meV left. The size correction (after Kumagai and Oba) uses a static permittivity of 67 to 90 by axis.", "Only the nearest neighbours are listed, so longer bonds may be left out.", "In such a compound of Bi and V, HSE06's gap may be too wide as well as too narrow, and the levels' depths err with it.", "The remaining notes are on the crystal's structure and ground state.", "With spin–orbit coupling a gap in r²SCAN is usually too narrow, so it needn't be nearer the real one than the gap without."], "caution": "Some of these results are doubtful; see the notes after them.", "structure": {"origin_choice": 2, "cell": {"a": 5.121, "c": 11.621}, "sites": [["Bi", "4a", 0, 0.25, 0.125], ["V", "4b", 0, 0.25, 0.625], ["O", "16f", 0.1391, 0.0011, 0.7037]], "relaxed_in": "r²SCAN", "starting_structure": "a measured one from the Crystallography Open Database"}, "values": {"host_band_gap_eV": 3.29, "stable_charges": null, "transition_levels": [{"charges": "+1/0", "above_valence_band_eV": null, "below_conduction_band_eV": null}]}, "ground_state": {"method": "r²SCAN", "program": "our DFT code", "energy_above_hull_meV_per_atom": 0, "magnetic_order": "none"}, "notes_on_the_results": {"notes": ["VASP then ran HSE06 on two of the defect's structures and on the perfect cell, with the atoms held. Those are the states that were stable in r²SCAN or might become so, and the hybrid hasn't tested any other charge. The valence-band top is the perfect cell's highest level, moved by r²SCAN's step from its k-point to the true top, and the gap of 3.3 eV is HSE06's by our DFT code. These values leave out spin–orbit coupling, which narrows the ground state's gap by 0.14 eV.", "The study in r²SCAN has these doubts. An electron traps itself beside it by 0.54 eV, and in the perfect crystal by 0.42 eV, so the defect hardly binds it, and the energy and levels at a charge of 0 aren't counted. The hybrid ran only on its structures, so a level beside a charge of 0 isn't settled here either.", "As the Fermi level rises through the gap, the defect's charge seems to go from +1 to 0. (+1/0) isn't settled, and came out 2.39 eV above the valence-band top and 0.90 eV below the conduction-band bottom. No negative state was found to be stable in the gap (but no starting structure put a second electron into the first one's distortion).", "Counting from the valence-band top, the study from r²SCAN's energies, in the same gap, has (+1/0) at 2.75 eV. That study's energy at a charge of 0 isn't plain r²SCAN's, whose self-interaction tends to spread a carrier. The trapped electron's energy is taken from its orbital, as calculated in the same structure without that carrier. Not all of that study's levels are settled.", "At a charge of +1, it has 4 O at 1.77 Å, where V had 4 O at 1.72 Å. At a charge of 0, with one unpaired electron and 85% of the atoms' spin on one V, it has 4 O at 1.77 Å, where V had 4 O at 1.72 Å.", "At a charge of 0, HSE06 leaves a force of 0.8 eV/Å, net of any in the perfect cell, on an atom, so that state might gain up to some tenths of an eV by relaxing. With self-interaction taken out, the study in r²SCAN traps an electron 0.54 eV from the conduction-band bottom, at a charge of 0. Methods can differ by half an eV or more on such a carrier, even on one structure.", "Where Mo has a partly filled d or f shell, its levels are less sure, since its structures and spins are r²SCAN's, and a hybrid too can misplace such a shell. At a charge of −1 the extra electrons spread widely from each of the search's usual starting structures that settled in PBEsol, whose conduction band lies too low. So three distorted starting structures were relaxed again at a k-point where that band lies 0.13 eV higher. None gave a settled structure with those electrons localised in the gap. A DX centre isn't ruled out.", "The remaining notes are on the crystal's structure and ground state.", "The crystal's relaxation began in space group C2/c with 12 atoms in the primitive cell, and ended within 0.03 Å of the higher symmetry of space group I4_1/a.", "Without spin–orbit coupling, a wide gap in r²SCAN of an oxide of Bi is typically within about 10% of the measured edge of absorption."]}, "run_times": {"this_property": ["Our DFT code, r²SCAN single point (12 atoms, 75 k-points): 6 s on 4 vCPUs (AMD EPYC).", "Our DFT code, HSE06 single point with band energies (12 atoms, 75 k-points, bands at 5 k-points): 73 s on 16 vCPUs (AMD EPYC).", "Our DFT code, r²SCAN single point with band energies (12 atoms, 128 k-points, bands at 4 k-points): 7 s on 4 vCPUs (AMD EPYC).", "Our DFT code, r²SCAN DFPT Γ-point phonons, permittivity and Born charges with their ground state (12 atoms, 128 k-points, further k-points of its own for the field's response): 29 s on 16 vCPUs (AMD EPYC).", "Our DFT code, r²SCAN DFPT Γ-point phonons with their ground state (12 atoms, 432 k-points): 52 s on 16 vCPUs (Intel Xeon).", "pydefect, finite-size charge corrections, 16 runs: 2 to 3 s each on 4 vCPUs, summing to 33 s.", "Its runs, timed or not, include those on the perfect crystal, and the semilocal search for the defect's structures."]}}